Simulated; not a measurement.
{"formula": "SrIn3", "space_group": "P6_3/mmc", "property": "barrier to an atom's migration", "of": {"atom": "In", "mechanism": "interstitial", "path": "the easiest"}, "method": {"name": "r²SCAN in a supercell, on paths from nudged elastic bands in the learned potential PET-MAD", "program": "The DFT code, with UPET 0.3.1 and ASE 3.30 for the paths", "known_error": "For self-interstitials in our tests, plain r²SCAN was within 0.06 eV of the measured barrier in four pure metals, and 0.8 eV above it in platinum."}, "notes": ["The barrier is the least energy, above the lowest form of one isolated interstitial, at which the hops that were found join into an endless path. The energy to make the interstitial, its binding to other defects, and zero-point motion are left out.", "The supercell has 48 atoms and repeats every 12.5 Å, with the crystal's lattice held. The interstitial is neutral, since the crystal is a metal.", "The potential's own figures and the hops' lengths come from structures that the learned potential PET-MAD relaxed and DFT didn't. The potential was trained on r²SCAN.", "The search follows a limited number of forms and hops, and can miss a lower path.", "Fixed settings of the search for hops, unless a run says otherwise: BFGS relaxes the defect's forms to 0.015 eV/Å or for 150 steps, whichever comes first. Each hop is first relaxed halfway along, in up to 5 of the roomiest ways past the atoms in between. Only hops that may bear on a barrier, and a few more, get a band, by one of those ways. Another way gets one only if its middle lies below that band's top, so a lower way can be missed. A band starts with 5 to 9 images between its ends, and has springs of 1 eV/Å² and the improved tangent. FIRE moves it to 0.3 eV/Å or for 25 steps, and then, with its top image climbing and looser limits for the others, to 0.04 eV/Å or for 80 steps. A band that passes a resting place is split there. A top image that hasn't settled is then moved on its own, by BFGS. A hop is given up if its ends relax to other places, if over 0.12 eV/Å is left on its top image, or if an atom jumps over 2.2 Å between images. In a larger cell BFGS relaxes each form and saddle to 0.01 eV/Å or for 110 steps, with a saddle kept from moving along its unstable mode, or along its band if none is found. It counts as lost there if its fastest atom's distance to one of its 4 nearest neighbours changes by over 0.3 Å. Any band still running 120 minutes into the search is stopped, and so is any relaxation at 180 minutes.", "Fixed settings of the denser bands in PET-MAD: up to 12 hops that still have no saddle, and may decide the easiest path or the barrier that was asked for, get such bands from two starts, and keep the lower. Those have 7 to 35 images between their ends, whatever number the run has set, and springs of 5 eV/Å². FIRE moves them whole for up to 250 steps, and only then do their top images climb, by BFGS. They are given up 220 minutes into the search, and in this potential the search's other two limits on time are 180 minutes longer than usual.", "Fixed settings of DFT's correction of a hop: it takes up to 10 quasi-Newton steps, which start from the potential's force constants and move no atom over 0.2 Å. They end once the next is predicted to change the energy by under 0.02 eV, or 0.06 after the last that is allowed, and that change is added. A saddle whose first forces reach 0.15 eV/Å (rms) is also tested by a step off it, if any step is left.", "The remaining notes are on the crystal's structure and ground state.", "A real form can lie above another if it is made at high pressure or temperature. DFT can also misrank two forms, as r²SCAN puts rutile above anatase, and hcp Co above bcc."], "caution": "Some of these results are doubtful; see the notes after them.", "values": {"barrier_eV": 0.08, "path_crosses_the_crystal": "along c", "hops_calculated_in_DFT": [{"between": "form B and form C", "atoms_move_by_Å": [1.29, 1.19, 1.1], "saddle_above_the_lowest_form_eV": 0.08}, {"between": "form A and form C", "atoms_move_by_Å": [1.6, 1.18, 0.76], "saddle_above_the_lowest_form_eV": 0.08}, {"between": "form A and form C", "atoms_move_in_step": false, "atoms_move_by_Å": [1.26, 1.22, 1.19, 1.18], "saddle_above_the_lowest_form_eV": 0.08}, {"between": "form A and form D", "atoms_move_by_Å": [1.58, 1.35], "saddle_above_the_lowest_form_eV": 0.14}, {"between": "form C and form D", "atoms_move_by_Å": [1.61, 1.37, 1.18], "saddle_above_the_lowest_form_eV": 0.14}, {"between": "form B and form D", "atoms_move_by_Å": [1.69, 1.43, 1.05], "saddle_above_the_lowest_form_eV": 0.14}], "energy_above_the_lowest_form_eV": {"form B": 0.0, "form A": 0.0, "form C": 0.08, "form D": 0.1}, "neighbours_of_the_atom_that_moves_farthest": {"at_the_limiting_saddle": "7 In at 2.78 to 3.26 Å and 1 Sr at 3.32 Å", "nearest_other_atom_there": "In at 3.49 Å"}, "by_the_learned_potential_alone": {"barrier_without_size_correction_eV": 0.09, "energies_along_the_limiting_hop_without_size_correction_eV": [0.0, 0.02, 0.04, 0.07, 0.09, 0.09, 0.07], "limiting_hop_bows_by_Å": 0.1}}, "structure": {"cell": {"a": 7.264, "c": 5.065}, "sites": [["Sr", "2c", "1/3", "2/3", 0.25], ["In", "6h", 0.8518, 0.7036, 0.25]], "relaxed_in": "r²SCAN", "starting_structure": "a calculated one from the Materials Project"}, "ground_state": {"method": "r²SCAN", "program": "dft", "energy_above_hull_meV_per_atom": 57, "magnetic_order": "none"}, "notes_on_the_results": {"notes": ["As the potential relaxes it in this supercell, without DFT, the interstitial can rest in several forms. Form A is a pair of In atoms 2.72 Å apart, in place of one on a site of In. Form B, which is as low, is spread out, with 3 In atoms off their sites in place of 2, whose sites span 3.15 Å. Form C, which is 0.07 eV higher, is spread out, with 3 In atoms off their sites in place of 2, whose sites span 3.23 Å. Form D, which is 0.11 eV higher, is at (0.67, 0.33, 0.25), with 3 In at 2.75 Å and 2 Sr at 3.06 Å.", "For 1 of the other forms and 1 of the other saddles, DFT's energy is that of a structure which the potential relaxed and DFT didn't, since DFT's forces on it were already small.", "The barrier isn't corrected for the strain between the defect and its periodic copies, which is often worth 0.1 eV. The potential's correction, from a cell of 288 atoms (21.5 Å), wasn't applied, since not every form and saddle could be followed into that cell.", "On the potential's interstitial and saddle, r²SCAN found forces of 0.05 eV/Å (rms). Relaxing them in r²SCAN moved atoms by up to 0.07 Å. That took 1 step for the interstitial and 1 step for the saddle.", "Of 20 candidate hops, the potential has a finished band for 9. The search dropped 10 of the 20 beforehand, for lying over about 5 eV halfway or for sliding to another resting place. With no correction for the cell's size, it has the limiting hop's top at 0.09 eV. The lowest hops that this calculation left to the potential are one from form A to form B, of 1.05 Å, with its top at 0.00 eV; one from form B to form B, in which 5 atoms move, but not in step, by 1.81, 1.10, 1.10, 1.05 and 1.05 Å, at 0.01 eV. Those with no finished band include one from form A to form A, in which 3 atoms move, by 1.88, 1.22 and 1.22 Å, whose roughly relaxed middle lies at 0.33 eV.", "Joining hops into one network in all three directions takes 0.11 eV with a size correction, by a calculation that rests partly on structures which only the potential relaxed.", "In the supercell the potential has 0.12 eV for the saddle that limits its own easiest path, and on the same structures, with no atom moved, a second potential, PET-OMat, has 0.09 eV.", "The remaining notes are on the crystal's structure and ground state.", "Another structure of this formula, one from Alexandria in space group Cmcm, lies 19 meV per atom below the crystal."]}, "run_times": {"this_property": ["The learned potential PET-MAD, relaxations and nudged elastic bands for an interstitial's hops, then single points of the smaller cell in PET-OMat (49 atoms, at least 9 paths, minima and saddles relaxed again with 289 atoms): 6.1 min on 16 vCPUs (AMD EPYC).", "The learned potential PET-MAD, finite-difference Hessian to precondition DFT's steps, 10 runs (49 atoms): 24 to 38 s each on 4 vCPUs (AMD EPYC), summing to 5.4 min.", "r²SCAN single point, 18 runs (49 atoms, 50 k-points): 48 s to 2.1 min each on 16 vCPUs (AMD EPYC), summing to 29 min.", "Together these used 9.7 vCPU-hours."]}}